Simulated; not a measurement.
{"formula": "Lu2Ge2O7", "space_group": "P-1", "property": "point defect", "of": {"defect": "N on O's site", "site": ["O", "2i", 0.0385, 0.9008, 0.6403]}, "method": {"name": "HSE06 supercell at one k-point, with the atoms held where r²SCAN left them after a search in PBEsol, and corrected for its size", "program": "VASP 6.6.1, with our DFT code for the band gap and the permittivities, and pydefect 0.10.1 for the correction"}, "notes": ["Only the nearest neighbours are listed, so longer bonds may be left out.", "The remaining notes are on the crystal's structure and ground state.", "The gap in r²SCAN is typically 20 to 30% too narrow, by our tests."], "caution": "Some of these results are doubtful; see the notes after them.", "values": {"host_band_gap_eV": 5.3, "stable_charges": null, "transition_levels": [{"charges": "+3/+2", "above_valence_band_eV": 0.73, "below_conduction_band_eV": 4.57}, {"charges": "+2/0", "above_valence_band_eV": null, "below_conduction_band_eV": null}, {"charges": "0/-1", "above_valence_band_eV": 2.13, "below_conduction_band_eV": 3.18}]}, "structure": {"cell": {"a": 6.583, "b": 6.795, "c": 6.824, "alpha": 83.87, "beta": 63.16, "gamma": 82.19}, "sites": [["Lu", "2i", 0.2313, 0.4462, 0.2434], ["Lu", "2i", 0.2447, 0.8444, 0.8366], ["Ge", "2i", 0.2302, 0.9387, 0.3514], ["Ge", "2i", 0.298, 0.3336, 0.7299], ["O", "2i", 0.0385, 0.9008, 0.6403], ["O", "2i", 0.1369, 0.1613, 0.9271], ["O", "2i", 0.1435, 0.4632, 0.5959], ["O", "2i", 0.2555, 0.7657, 0.1692], ["O", "2i", 0.3516, 0.5114, 0.87], ["O", "2i", 0.3921, 0.1442, 0.2453], ["O", "2i", 0.4481, 0.7937, 0.4518]], "relaxed_in": "r²SCAN", "starting_structure": "a calculated one from the Open Quantum Materials Database"}, "ground_state": {"method": "r²SCAN", "program": "our DFT code", "energy_above_hull_meV_per_atom": 46, "magnetic_order": "none"}, "notes_on_the_results": {"notes": ["Charges from +3 to −1 were calculated, in a supercell of 88 atoms whose images lie 9.9 Å apart. There, at one mean-value k-point, away from Γ, VASP relaxed 19 defect structures with PBEsol, and then, with r²SCAN, the best at each charge that the defect held. A relaxation stops, often at its first step in the second functional, once it is predicted to gain under 4 meV more in the first or 8 meV in the second, and that gain is counted. One that runs out of steps may have up to 50 meV left. The size correction (after Kumagai and Oba) uses a static permittivity of 11.0 to 14.9 by axis. Of three sites it is on the one that is lowest at a charge of −1, by 0.00 and 0.75 eV in PBEsol. Its other charges were started only there, and on another site its levels may differ. Of the seven sites that O has, only three were calculated.", "VASP then ran HSE06 on five of the defect's structures and on the perfect cell, with the atoms held. Those are the states that were stable in r²SCAN or might become so, and the hybrid hasn't tested any other charge. The valence-band top is the perfect cell's highest level, moved by r²SCAN's step from its k-point to the true top, and the gap of 5.3 eV is HSE06's by our DFT code.", "The study in r²SCAN has these doubts. The closed shell at a charge of +1 came out unstable beside a stable open one, from whose structure it wasn't started. So a lower form or spin of it may have been missed, and its energy and levels aren't settled. The hybrid ran only on its structures, so a level beside a charge of +1 isn't settled here either.", "As the Fermi level rises through the gap, the defect's charge seems to go from +3 to +2, then 0, then −1. (+3/+2) lies 0.73 eV above the valence-band top and 4.57 eV below the conduction-band bottom. (+2/0) isn't settled, and came out 1.97 eV above the valence-band top and 3.34 eV below the conduction-band bottom. It takes more than one electron at once (negative U), and there the charge +1 lies 0.37 eV higher. (0/−1) lies 2.13 eV above the valence-band top and 3.18 eV below the conduction-band bottom.", "Counting from the valence-band top, the study from r²SCAN's energies, in the same gap, has (+3/+2) at 0.59 eV; (+2/0) at 1.82 eV; (0/−1) at 2.14 eV. Not all of that study's levels are settled.", "At a charge of −1, it has 2 Ge at 1.83 to 1.88 Å and 2 Lu at 2.30 to 2.49 Å, where O had 2 Ge at 1.81 to 1.93 Å and 1 Lu at 2.27 Å. At a charge of 0, with one unpaired electron and 79% of the atoms' spin on one N, it has 2 Ge at 1.87 to 1.92 Å and 1 Lu at 2.31 Å, where O had 2 Ge at 1.81 to 1.93 Å and 1 Lu at 2.27 Å. At a charge of +2, with one unpaired electron and 69% of the atoms' spin on one N, it has 1 O at 1.36 Å, 1 Ge at 1.88 Å and 1 Lu at 2.34 Å, where O had 2 Ge at 1.81 to 1.93 Å and 1 Lu at 2.27 Å (of which 1 Ge is now 3.32 Å away), and lies 1.2 Å off the site. At a charge of +3, it has 2 O at 1.40 to 1.51 Å, 1 Ge at 2.00 Å and 1 Lu at 2.46 Å, where O had 2 Ge at 1.81 to 1.93 Å and 1 Lu at 2.27 Å (of which 1 Ge is now 3.62 Å away), and lies 1.4 Å off the site.", "In the study in r²SCAN, the last hole at a charge of +3 is bound hardly more deeply, if at all, than one that traps itself in the perfect crystal, which gains 0.93 eV with its self-interaction avoided. So it may belong or pass to the host, and that charge may not be stable. HSE06 often makes so wide a gap too narrow, by a few tenths of an eV or, in the widest, by over 2 eV, so levels may lie further from one edge or both than is given, and one just inside the true gap may be missed.", "The remaining notes are on the crystal's structure and ground state.", "The crystal's relaxation began in space group P1 with 22 atoms in the primitive cell, and ended within 0.03 Å of the higher symmetry of space group P-1.", "The crystal lies 46 meV per atom above another structure of this formula, one built by analogy with a form of Ho₂Ge₂O₇, in space group Fd-3m.", "Another structure of this formula, a measured one (COD 1563634) in space group P4_12_12, lies 28 meV per atom below the crystal."], "on_the_method": {"known_error": "Only two deep acceptors' levels were checked, which were 0.06 and 0.13 eV deeper than measured."}}, "run_times": {"this_property": ["Our DFT code, r²SCAN single point (22 atoms, 36 k-points): 20 s on 4 vCPUs (AMD EPYC).", "Our DFT code, r²SCAN single point (22 atoms, 180 k-points): 25 s on 16 vCPUs (AMD EPYC).", "Our DFT code, HSE06 single point with band energies (22 atoms, 3×3×3 k-mesh, bands at 1 k-point): 1.9 min on 16 vCPUs (AMD EPYC).", "Our DFT code, r²SCAN single point with band energies (22 atoms, 80 k-points, bands at 4 k-points): 16 s on 16 vCPUs (AMD EPYC).", "Our DFT code, r²SCAN DFPT Γ-point phonons, permittivity and Born charges with their ground state (22 atoms, 36 k-points, further k-points of its own for the field's response): 54 s on 16 vCPUs (AMD EPYC).", "pydefect, finite-size charge corrections, 25 runs: 1 to 3 s each on 4 vCPUs, summing to 52 s.", "Its runs, timed or not, include those on the perfect crystal, and the semilocal search for the defect's structures."]}}